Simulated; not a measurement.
{"material": "amorphous SiO₂/largely crystalline HfO₂ with an oxide layer of 75% B and 25% Zr", "family": "dipole layers between amorphous silica and largely crystalline hafnia", "design": {"dopant": "B", "codopant": "Zr", "share": 25}, "added_cations_1e14_per_cm2": {"B": 5.44, "Zr": 1.81}, "method": "Learned potentials made this structure. NEP89 quenched the two films, and PET-MAD relaxed them, and then, with every mass set to 25 u, melted the middle of the stack at 5000 K, held it at 3200 K for 4.5 ps, cooled it to 1400 K in 9 ps and then to 100 K, and relaxed it. r²SCAN at 500 eV (PAW, Γ point, dipole correction) then relaxed it for up to 12 steps, towards 0.12 eV/Å. Atoms tagged 0 stayed where the potentials put them, and those tagged 2 moved as one body. The undoped stacks' and crystalline oxides' values were calculated beforehand in the DFT code, with the same PAW files. A threshold shift is the vacuum step of a blank, which is the same stack with a layer of HfO₂, less this stack's.", "check_against_measurements": "This method missed its check: for six elements, differences between mean shifts were 0.32 V off, where 0.25 was allowed and predicting no change gives 0.44. That supports a large change's direction, and not its size. The other quantities are unchecked. No measured shift was compared for B. No measured shift was compared for Zr.", "limits": "There is no silicon channel, gate metal or fixed charge, and the layer was put at the interface by hand. The potentials have no explicit long-range electrostatics. PET-MAD's energies favour large dipoles more than r²SCAN's do, so it probably exaggerates differences between layers. The slab's free faces can set its gap. The melt's height is fixed by an assumed volume for each oxide, which the added thickness mostly repeats.", "note": "This is one small glass. Its step scatters from glass to glass by 0.6 to 1.2 V, depending on the layer, so only the mean of many is a prediction. A state's shares are as the DFT code divides it among the atoms, and another division would give other shares.", "zero_of_the_shifts": "The blank only adds HfO₂ to HfO₂, which should shift nothing, yet its vacuum step lies 0.26 ± 0.05 V from that of the stack with no layer, for an unknown cause. So the zero of these shifts is unsure by about that much, and those from the blank were mostly more negative than the measured ones. This layer's mean shift is negative from the blank and positive from the stack with no layer, so the calculation doesn't show which way it moves a threshold.", "threshold_shift_of_all_cells_V": {"mean": -0.006, "standard_error": 0.083, "cells": 126, "mean_from_the_stack_with_no_layer": 0.252}, "r2SCAN": {"vacuum_step_hafnia_less_silica_eV": -1.921, "slab_gap_eV": 4.27, "highest_filled_state_shares": {"O": 0.95, "Si": 0.02, "Hf": 0.0, "B": 0.01, "Zr": 0.01}, "lowest_empty_state_shares": {"O": 0.4, "Si": 0.0, "Hf": 0.6, "B": 0.0, "Zr": 0.0}, "threshold_shift_V": 0.219, "largest_force_left_eV_per_angstrom": 0.067, "dopants": {"B": {"effective_coordination_number": 3.47, "oxygen_bond_angstrom": 1.421, "share_of_its_oxygens_on_Si": 0.43, "share_of_its_oxygens_on_Hf": 0.48}, "Zr": {"effective_coordination_number": 4.9, "oxygen_bond_angstrom": 2.063, "share_of_its_oxygens_on_Si": 0.4, "share_of_its_oxygens_on_Hf": 0.5}}, "Si_O_Si_bridges": 41, "oxygens_on_one_Si": 14, "O_O_bonds": 0}, "structure_from_the_learned_potentials": {"cell_angstrom": [10.5, 10.5, 29.0], "elements": "O O O O O Si Si Si Si O Si Si O O O O O O O O Si Si O O Si Si O O O O Si O O Si Si O O Si O O Si Si Si Si O Si O O O O O O Si Si O O O Si O O O O O Si O O O O O Si O O Hf O Hf Hf Hf Hf O O O O O O O O O O O Hf O O O O O O O O O O O O O O Hf Hf Hf O O O O O Hf Hf Hf O O O O O Hf Hf Hf Hf Hf Hf O Hf O Hf Hf O O O O O Hf Hf O O Hf O O O O O O B B B O B O B O O Zr O O O B Zr O O O", "tags": "011010011110010011100101011000111100001111111011100001110000000000111001221111211121211221222121121212211212212121211212122122221122111121222112111111111111111111111", "positions_angstrom": [[1.5, 6.109, 8.757], [3.934, 10.022, 19.217], [10.131, 9.41, 11.961], [9.453, 1.032, 5.43], [7.603, 7.87, 12.045], [4.208, 8.184, 6.435], [9.647, 2.476, 6.225], [7.305, 6.27, 12.035], [0.328, 7.984, 11.804], [4.027, 9.402, 10.914], [7.323, 4.185, 9.741], [3.072, 6.487, 8.623], [7.533, 4.379, 8.126], [0.798, 3.29, 9.986], [8.498, 3.562, 5.811], [2.8, 2.696, 7.749], [2.324, 1.301, 10.089], [0.242, 1.408, 11.72], [3.9, 7.505, 12.782], [9.347, 2.106, 7.788], [7.524, 4.675, 6.54], [9.981, 4.122, 10.358], [7.769, 8.031, 7.868], [7.252, 5.614, 10.539], [6.704, 9.218, 7.898], [0.009, 6.586, 9.036], [5.936, 6.009, 12.848], [3.265, 4.152, 5.665], [8.193, 6.123, 6.155], [9.105, 8.671, 5.628], [1.43, 2.242, 11.034], [4.576, 2.644, 12.306], [9.199, 0.401, 9.903], [5.963, 2.304, 11.574], [9.963, 10.041, 5.941], [0.976, 9.902, 5.422], [5.645, 8.907, 6.713], [2.952, 1.328, 8.614], [5.878, 0.75, 11.07], [1.074, 5.075, 17.952], [5.077, 7.026, 13.793], [3.426, 7.944, 11.309], [9.611, 0.319, 11.442], [9.871, 2.959, 14.867], [9.724, 5.207, 9.206], [2.338, 2.895, 6.192], [8.261, 0.404, 12.351], [3.635, 6.82, 10.134], [10.303, 4.695, 11.832], [3.351, 7.867, 7.788], [0.69, 3.065, 6.06], [9.98, 10.101, 7.563], [4.397, 5.188, 6.303], [5.058, 10.296, 10.054], [5.97, 9.179, 9.331], [4.587, 6.266, 15.129], [5.934, 4.643, 6.1], [2.359, 10.478, 6.037], [3.961, 5.355, 7.871], [3.424, 9.337, 5.615], [2.252, 0.192, 7.669], [2.692, 1.472, 5.442], [4.458, 0.77, 8.877], [8.807, 7.499, 6.762], [10.143, 7.243, 7.625], [4.354, 6.725, 5.688], [10.231, 7.362, 10.422], [8.592, 3.312, 10.313], [6.08, 3.265, 10.245], [9.003, 0.622, 8.345], [7.481, 0.161, 7.915], [1.86, 8.205, 11.476], [3.926, 4.996, 23.149], [5.076, 3.244, 23.574], [2.776, 8.35, 19.438], [10.17, 3.536, 17.627], [2.885, 2.06, 16.048], [10.362, 6.856, 17.618], [10.326, 3.254, 23.578], [0.011, 7.034, 15.664], [6.559, 6.878, 19.913], [9.016, 5.233, 17.466], [2.634, 3.252, 23.525], [4.266, 7.146, 18.862], [5.397, 4.996, 21.76], [8.773, 2.99, 16.112], [1.7, 6.685, 19.969], [5.396, 8.497, 21.758], [10.323, 10.253, 23.573], [0.217, 10.164, 18.318], [7.881, 10.252, 23.524], [7.923, 8.501, 21.566], [5.398, 1.499, 21.755], [9.342, 8.732, 17.767], [2.632, 10.249, 23.521], [1.768, 3.133, 19.804], [7.289, 1.044, 17.728], [2.676, 1.504, 21.566], [2.046, 1.002, 17.638], [2.674, 8.503, 21.561], [0.734, 2.682, 15.791], [5.074, 10.248, 23.571], [5.071, 6.746, 23.573], [9.058, 6.782, 19.389], [5.07, 4.878, 16.474], [1.262, 10.254, 22.048], [8.272, 1.513, 19.452], [7.925, 5.0, 21.568], [10.322, 6.75, 23.574], [7.218, 0.793, 14.407], [7.88, 6.754, 23.524], [9.961, 1.521, 18.159], [6.515, 3.248, 22.048], [2.872, 1.347, 19.463], [1.265, 3.254, 22.05], [6.246, 8.507, 18.2], [9.02, 3.483, 19.322], [7.926, 1.503, 21.567], [4.764, 1.897, 19.004], [7.884, 3.252, 23.525], [7.757, 5.17, 19.122], [3.924, 8.497, 23.146], [9.175, 8.501, 23.152], [2.598, 4.914, 19.388], [6.511, 6.748, 22.049], [9.178, 5.0, 23.152], [2.63, 6.753, 23.517], [3.93, 1.498, 23.149], [4.858, 1.048, 16.473], [5.576, 0.013, 18.169], [6.513, 10.249, 22.048], [0.146, 8.503, 21.762], [6.566, 3.283, 19.914], [6.755, 10.38, 19.92], [1.499, 10.246, 19.922], [10.105, 4.396, 14.164], [9.178, 1.503, 23.153], [8.019, 8.569, 19.411], [0.148, 1.507, 21.762], [2.675, 4.998, 21.564], [1.26, 6.752, 22.045], [6.147, 3.44, 17.656], [4.423, 4.264, 19.099], [0.146, 5.002, 21.76], [1.401, 8.41, 17.965], [6.215, 6.058, 17.812], [9.071, 8.522, 14.553], [9.602, 4.894, 12.991], [10.08, 7.592, 14.499], [3.38, 2.488, 12.903], [3.223, 1.948, 14.14], [5.449, 3.225, 18.93], [7.165, 2.497, 12.635], [5.713, 7.14, 18.654], [9.244, 1.964, 13.8], [3.374, 3.799, 16.66], [7.566, 9.207, 13.542], [0.141, 7.25, 13.255], [5.951, 8.338, 14.236], [8.415, 5.535, 12.979], [7.957, 1.515, 13.314], [6.688, 2.124, 15.958], [2.264, 2.912, 12.219], [9.29, 10.219, 19.782], [5.924, 3.716, 15.166]]}, "structure_after_r2SCAN": {"cell_angstrom": [10.5, 10.5, 29.0], "elements": "O O O O O Si Si Si Si O Si Si O O O O O O O O Si Si O O Si Si O O O O Si O O Si Si O O Si O O Si Si Si Si O Si O O O O O O Si Si O O O Si O O O O O Si O O O O O Si O O Hf O Hf Hf Hf Hf O O O O O O O O O O O Hf O O O O O O O O O O O O O O Hf Hf Hf O O O O O Hf Hf Hf O O O O O Hf Hf Hf Hf Hf Hf O Hf O Hf Hf O O O O O Hf Hf O O Hf O O O O O O B B B O B O B O O Zr O O O B Zr O O O", "tags": "011010011110010011100101011000111100001111111011100001110000000000111001221111211121211221222121121212211212212121211212122122221122111121222112111111111111111111111", "positions_angstrom": [[1.5, 6.109, 8.757], [3.646, 10.11, 19.016], [10.041, 9.366, 11.89], [9.453, 1.032, 5.43], [7.425, 7.928, 11.891], [4.208, 8.184, 6.435], [9.647, 2.476, 6.225], [7.152, 6.327, 11.918], [0.244, 7.948, 11.712], [3.953, 9.399, 10.853], [7.2, 4.174, 9.709], [3.072, 6.487, 8.623], [7.533, 4.379, 8.126], [0.628, 3.143, 9.896], [8.498, 3.562, 5.811], [2.8, 2.696, 7.749], [2.312, 1.284, 10.08], [0.303, 1.334, 11.784], [3.721, 7.556, 12.737], [9.347, 2.106, 7.788], [7.524, 4.675, 6.54], [9.883, 4.07, 10.265], [7.769, 8.031, 7.868], [7.083, 5.623, 10.45], [6.704, 9.218, 7.898], [-0.012, 6.532, 9.003], [5.802, 6.082, 12.774], [3.265, 4.152, 5.665], [8.193, 6.123, 6.155], [9.105, 8.671, 5.628], [1.374, 2.225, 10.975], [4.517, 2.623, 12.342], [9.239, 0.46, 9.896], [5.866, 2.298, 11.546], [9.963, 10.041, 5.941], [0.976, 9.902, 5.422], [5.645, 8.907, 6.713], [2.952, 1.328, 8.614], [5.802, 0.723, 11.105], [0.806, 5.159, 17.767], [4.931, 7.099, 13.705], [3.328, 7.958, 11.237], [9.612, 0.321, 11.434], [9.677, 3.032, 14.754], [9.723, 5.139, 9.089], [2.338, 2.895, 6.192], [8.218, 0.434, 12.268], [3.636, 6.801, 10.129], [10.21, 4.683, 11.722], [3.351, 7.867, 7.788], [0.69, 3.065, 6.06], [9.98, 10.101, 7.563], [4.397, 5.188, 6.303], [5.026, 10.279, 10.041], [5.97, 9.182, 9.335], [4.398, 6.374, 15.036], [5.934, 4.643, 6.1], [2.359, 10.478, 6.037], [3.961, 5.355, 7.871], [3.424, 9.337, 5.615], [2.252, 0.192, 7.669], [2.692, 1.472, 5.442], [4.458, 0.77, 8.877], [8.807, 7.499, 6.762], [10.143, 7.243, 7.625], [4.354, 6.725, 5.688], [10.106, 7.274, 10.384], [8.466, 3.32, 10.297], [5.96, 3.242, 10.205], [9.003, 0.622, 8.345], [7.481, 0.161, 7.915], [1.752, 8.201, 11.3], [3.609, 5.089, 22.927], [4.759, 3.338, 23.351], [2.492, 8.442, 19.215], [9.906, 3.632, 17.484], [2.637, 2.128, 15.88], [10.114, 6.938, 17.498], [10.009, 3.348, 23.355], [-0.179, 7.042, 15.553], [6.254, 6.971, 19.703], [8.745, 5.32, 17.312], [2.317, 3.346, 23.302], [3.968, 7.213, 18.636], [5.08, 5.089, 21.538], [8.522, 3.086, 15.945], [1.377, 6.784, 19.735], [5.079, 8.591, 21.535], [10.006, 10.347, 23.35], [-0.078, 10.258, 18.11], [7.564, 10.345, 23.301], [7.606, 8.595, 21.344], [5.08, 1.592, 21.532], [9.054, 8.801, 17.574], [2.314, 10.343, 23.298], [1.476, 3.229, 19.566], [7.01, 1.103, 17.52], [2.358, 1.598, 21.343], [1.776, 1.06, 17.442], [2.357, 8.596, 21.338], [0.507, 2.775, 15.706], [4.756, 10.342, 23.348], [4.754, 6.84, 23.35], [8.763, 6.875, 19.225], [4.796, 4.922, 16.312], [0.945, 10.348, 21.825], [7.977, 1.592, 19.241], [7.608, 5.094, 21.346], [10.005, 6.844, 23.351], [7.094, 0.811, 14.298], [7.563, 6.848, 23.301], [9.67, 1.608, 17.974], [6.198, 3.342, 21.826], [2.581, 1.432, 19.254], [0.948, 3.348, 21.827], [5.941, 8.577, 17.978], [8.728, 3.563, 19.154], [7.609, 1.597, 21.344], [4.476, 1.969, 18.781], [7.566, 3.345, 23.302], [7.47, 5.252, 18.934], [3.607, 8.591, 22.924], [8.857, 8.594, 22.929], [2.326, 5.01, 19.169], [6.194, 6.841, 21.826], [8.86, 5.094, 22.93], [2.313, 6.846, 23.294], [3.612, 1.591, 22.926], [4.609, 1.122, 16.257], [5.282, 0.086, 17.95], [6.196, 10.343, 21.825], [-0.171, 8.596, 21.539], [6.265, 3.35, 19.708], [6.457, 10.462, 19.701], [1.204, 10.34, 19.712], [9.918, 4.451, 14.043], [8.861, 1.597, 22.93], [7.722, 8.657, 19.189], [-0.17, 1.6, 21.539], [2.358, 5.091, 21.341], [0.943, 6.845, 21.822], [5.89, 3.5, 17.459], [4.147, 4.335, 18.894], [-0.171, 5.096, 21.537], [1.127, 8.524, 17.758], [5.945, 6.126, 17.618], [8.924, 8.5, 14.364], [9.472, 4.941, 12.845], [9.939, 7.577, 14.366], [3.25, 2.564, 12.787], [2.925, 1.996, 13.979], [5.165, 3.291, 18.717], [7.091, 2.524, 12.575], [5.421, 7.214, 18.437], [9.155, 1.957, 13.724], [3.084, 3.874, 16.498], [7.425, 9.244, 13.395], [0.075, 7.224, 13.166], [5.802, 8.417, 14.119], [8.308, 5.621, 12.812], [7.875, 1.524, 13.227], [6.448, 2.194, 15.749], [2.243, 3.08, 12.007], [8.994, 10.298, 19.579], [5.632, 3.771, 14.977]]}, "run_times": ["melt and quench of 2 cells with the learned potential PET-MAD, 64 runs (165 atoms): 2,003 to 8,393 s each on 4 vCPUs (AMD EPYC, Intel Xeon).", "r²SCAN relaxation, 128 runs (165 atoms): 113 to 844 s each on 16 vCPUs (AMD EPYC, Intel Xeon).", "HSE06 single point, 4 runs (165 atoms): 447 to 680 s each on 16 vCPUs (AMD EPYC, Intel Xeon)."]}